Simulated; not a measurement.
{"formula": "Ca5Ga3", "space_group": "I4/mcm", "property": "surface energy and work function", "of": {"face": "(1 1 0)", "termination": "half a plane of Ca2Ga2, with 2 Ca at 0.80 Å beneath it as cut"}, "method": {"name": "r²SCAN on a slab", "program": "dft", "known_error": "In our r²SCAN tests on four faces of Fe and Ni, work functions were 0.25 to 1.0 eV too low, and Fe's mean surface energy matched measurement; other magnets' are untested."}, "notes": ["The slab was started in the crystal's magnetic order, and no other was tried at the face.", "The surface stress is rough: in our test on one face of a metal, it went from 0.8 to 1.9 N/m with the mesh and the thickness.", "The cut leaves half of one plane on each side, and a face that ends in a whole plane can have very different values.", "The cut breaks 21.6 Ca–Ga (3.19 to 3.72 Å) and 12.0 Ca–Ca (3.55 to 3.61 Å) bonds per nm², for the two new faces together.", "The slab is bare and stoichiometric. A learned potential (PET-OMat) chose its cut and starting positions, from which r²SCAN relaxed it. A reconstruction may have been missed, and no other thickness was tried."], "caution": "The crystal's structure or ground state is in some doubt; see the notes after the results.", "values": {"surface_energy_J_per_m2": 0.87, "work_function_eV": 2.73, "tensile_surface_stress_averaged_over_directions_N_per_m": 0.1, "outer_atoms_move_out_from_slab_middle_A": {"Ca": 0.03, "Ga": -0.45}}, "structure": {"cell": {"a": 7.914, "c": 14.886}, "sites": [["Ca", "4c", 0, 0, 0], ["Ca", "16l", 0.1789, 0.6789, 0.1436], ["Ga", "4a", 0, 0, 0.25], ["Ga", "8h", 0.391, 0.891, 0]], "relaxed_in": "r²SCAN", "starting_structure": "a calculated one from the Materials Project", "slab": {"atoms": 32, "thickness_A": 11.2, "surface_cell": {"a": 9.31, "b": 9.31, "gamma": 106.1}}}, "ground_state": {"method": "r²SCAN", "program": "dft", "energy_above_hull_meV_per_atom": 6, "magnetic_order": "ferromagnetic", "kind_of_order_is_decided_in_this_method": false}, "notes_on_the_results": {"notes": ["Another cut of this face gives 0.8 J/m², as the mean of its two sides.", "Another cut of this face gives 0.81 J/m², as the mean of its two sides.", "The remaining notes are on the crystal's structure and ground state.", "The magnetic order is undecided, since the lowest states are too close to rank with confidence. DFT often gives a metal weak moments that the real one lacks, so this one's may not be real."]}, "run_times": {"this_property": ["The learned potential PET-OMat, first guess at the structure, which DFT may not use (16 atoms): 9 s on 4 vCPUs (Intel Xeon).", "The learned potential PET-OMat, screening and relaxations of candidate slabs, 3 runs (at most 96 atoms): from 58 s (1 face) to 4.8 min (14 faces) on 16 vCPUs, summing to 7.1 min.", "r²SCAN relaxation in a fixed cell, 8 runs (spin-polarised, cell with vacuum): from 76 s (32 atoms, 25 k-points, 5 steps) to 12 min (64 atoms, 12 k-points, 5 steps) on 16 vCPUs (AMD EPYC), summing to 50 min.", "r²SCAN single point, 13 runs (spin-polarised): from 73 s (16 atoms, 432 k-points) to 15 min (64 atoms, 24 k-points, cell with vacuum) on 16 vCPUs (AMD EPYC), summing to 75 min.", "Together these used 35 vCPU-hours.", "These runs were for 8 cuts of its faces together."]}}